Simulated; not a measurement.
{"formula": "MnSnBr4", "space_group": "C2/m", "property": "refractive index and optical absorption", "method": {"name": "r²SCAN+U+rVV10 by independent particles, moved to HSE06's gap, without excitons, local fields, phonons or spin–orbit coupling", "program": "dft", "known_error": "We have no test on magnets, and in our tests on 54 other crystals with direct gaps over 1.2 eV, it missed the refractive index measured below the gap by 3% on average."}, "notes": ["In a magnet one shift for all transitions is crude, and those within an ion's own shell, which colour many such crystals, are missing. Local fields would lower the index and the absorption most for light polarised perpendicular to its layers. In our tests on four layered semiconductors, that index less the one within the layers was 0.2 to 0.6 too high, so a large birefringence may be half the real one, and a small one many times too small or of the wrong sign.", "Spin–orbit coupling, which is left out, narrows the band gap by an estimated 0.06 eV, and may move the onsets by as much.", "The onsets share the error of HSE06's gap. We have no test on such magnets, and in our tests on 44 magnetic insulators of 3d metals HSE06 missed the measured gap by 0.7 eV on average.", "The remaining notes are on the crystal's structure and ground state.", "In our tests on five chlorides and bromides, the gap in r²SCAN with a U was up to 1.5 eV too narrow.", "r²SCAN+U+rVV10 can choose the wrong magnetic order, or give one to a crystal that really has none."], "values": {"refractive_index_at_long_wavelengths": 2.17, "electronic_permittivity": 4.71, "refractive_index_at_589_nm": 2.28, "refractive_index_at_589_nm_by_polarisation": {"nearly perpendicular to the bc plane": 2.19, "along b": 2.29, "at 8° from c": 2.37}, "birefringence_at_long_wavelengths": 0.149, "birefringence_at_589_nm": 0.175, "abbe_number": 14, "onset_of_direct_absorption_at_1_per_μm_eV": 3.52, "onset_above_band_gap_eV": 0.48, "onset_of_direct_absorption_at_10_per_μm_eV": 3.79, "direct_absorption_at_589_nm_per_μm": 0, "efficiency_of_an_ideal_solar_cell_0.5_μm_thick_by_direct_absorption_percent": 1.1}, "structure": {"cell": {"a": 14.281, "b": 4.029, "c": 7.253, "beta": 118.82}, "sites": [["Mn", "2a", 0, 0, 0], ["Sn", "2d", 0, 0.5, 0.5], ["Br", "4i", 0.1278, 0, 0.8237], ["Br", "4i", 0.3777, 0, 0.7368]], "relaxed_in": "r²SCAN+U+rVV10 (U = 1.7 eV on Mn)", "starting_structure": "a calculated one from the Alexandria database"}, "ground_state": {"method": "r²SCAN+U+rVV10", "program": "dft", "energy_above_hull_meV_per_atom": 43, "magnetic_order": "antiferromagnetic"}, "notes_on_the_results": {"notes": ["Every transition is moved up by 0.47 eV, which makes the least direct gap 3.04 eV, as in HSE06. That is also its band gap.", "The transition across r²SCAN+U+rVV10's least direct gap is forbidden or nearly so: its Kane energy 2|p|²/m is under 0.01 eV. The first transition at that point whose mean Kane energy is 1 eV or more lies 0.47 eV higher.", "Direct absorption that is under 1 per μm, but can still matter in a thick piece, begins at the least direct gap of 3.04 eV.", "Some polarisation reaches 1 per μm at 3.48 eV, and at 3.70 eV all of them do, a spread of 0.21 eV. The first polarisation lies at 59° from a and the last along b, 90° apart.", "Up to 10 eV, the mean ε₂, smoothed by 0.1 eV, has peaks of 5.0 at 4.8 eV and 6.7 at 5.7 eV.", "Sunlight (AM1.5G) offers 1.6 mA/cm² above the band gap of 3.04 eV, of which a film 500 nm thick on a mirror, with no reflection at its front, absorbs 0.4. With only the radiative loss of a perfect absorber with that gap, a film's efficiency would be 1.1%."]}, "run_times": {"this_property": ["HSE06 single point with band energies (12 atoms, 30 k-points, bands at 4 k-points, spin-polarised): 19 s on 16 vCPUs (AMD EPYC).", "PBEsol+U single point (12 atoms, 12 k-points, spin-polarised): 9 s on 4 vCPUs (Intel Xeon).", "HSE06 single point (12 atoms, 30 k-points, spin-polarised): 25 s on 16 vCPUs (Intel Xeon).", "r²SCAN+U+rVV10 single point with independent-particle optics (12 atoms, 135 k-points, 132 bands, k·p interpolation between the k-points, spin-polarised): 32 s on 16 vCPUs (AMD EPYC).", "r²SCAN+U+rVV10 single point with independent-particle optics (12 atoms, 135 k-points, 1 k-point for the optics, 37 empty bands, spin-polarised): 30 s on 16 vCPUs (Intel Xeon).", "Together these used 29 vCPU-minutes."]}}